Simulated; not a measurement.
{"formula": "ZrAuZn3", "space_group": "P2_1/m", "property": "Mössbauer parameters", "of": {"nucleus": "197Au"}, "method": {"name": "r²SCAN", "program": "dft", "known_error": "Those of linear gold(I) were 11 to 38% too small, and those of square-planar gold(III) up to 1.9 mm/s off, most of all where the measured one is near zero."}, "notes": ["Spin–orbit coupling is left out, which can move the gradients at and beside Au. In our tests it moved some heavy elements' by next to nothing, and Bi's in Bi₂Se₃ by over half."], "caution": "The crystal's structure or ground state is in some doubt; see the notes after the results.", "values": {"sites": {"Au": {"isomer_shift_mm_per_s": null, "quadrupole_splitting_mm_per_s": 0.78, "Vzz_1e21_V_per_m2": 7.32, "asymmetry": 0.16, "Vzz_axis": "at 65° to its shortest bond (to Zn)"}}}, "structure": {"cell": {"a": 7.005, "b": 4.147, "c": 5.887, "beta": 108.65}, "sites": [["Zr", "2e", 0.2017, 0.25, 0.1758], ["Au", "2e", 0.4472, 0.25, 0.8105], ["Zn", "2e", 0.0188, 0.25, 0.6419], ["Zn", "2e", 0.6318, 0.25, 0.4862], ["Zn", "2e", 0.7993, 0.25, 0.16]], "relaxed_in": "r²SCAN", "starting_structure": "a calculated one from the Alexandria database"}, "ground_state": {"method": "r²SCAN", "program": "dft", "energy_above_hull_meV_per_atom": 36, "magnetic_order": "none"}, "notes_on_the_results": {"notes": ["The parameters are for atoms at rest. Velocities are for the γ ray of 77.3 keV. The splitting has the sign of eQVzz, for the ground level's tabulated quadrupole moment Q of +547 mb (Stone, IAEA, INDC(NDS)-0833, 2021).", "At Au the isomer shift comes out as +2.32 mm/s.", "By Löwdin's projections in the DFT code, Au's d orbitals hold 9.70 electrons, and dxy + dx²−y² − (dxz + dyz)/2 − dz² is −0.02, with z along the axis of Vzz. These counts move charge from anions to cations, so they compare only between sites with like neighbours, and to about 0.03 electron. A positive imbalance makes Vzz more positive, but uneven p orbitals, which aren't counted, often outweigh it.", "The isomer shift is against a source in Pt, from the density at the nucleus by a straight line that is fitted to the measured shifts of 12 sites. It misses those by nearly a fifth of their range, so the shift isn't given as a value.", "The remaining notes are on the crystal's structure and ground state.", "The crystal's relaxation moved far from the starting structure."]}, "run_times": {"this_property": ["r²SCAN single point with electric field gradients (10 atoms, 2,400 k-points): 46 s on 16 vCPUs (Intel Xeon).", "r²SCAN single point with electric field gradients on a coarser k-mesh as a check (10 atoms, 1,120 k-points): 2.5 min on 4 vCPUs (Intel Xeon).", "r²SCAN single point (10 atoms, 504 k-points): 18 s on 16 vCPUs (AMD EPYC).", "Together these used 27 vCPU-minutes."]}}